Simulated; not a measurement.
{"formula": "CmSbSe", "space_group": "P4/nmm", "property": "relaxed structure and formation energy", "method": {"name": "r²SCAN+rVV10", "program": "dft", "known_error": "On compounds of Pa to Cm in our tests, with or without rVV10, it missed over 50 measured formation enthalpies by 0.07 to 0.08 eV per atom and 147 volumes by 2.2% on average."}, "notes": ["DFT took every step of the relaxation. No distortion of lower symmetry was looked for, except any that an order of spins or orbitals brings, so the crystal may be unstable against one.", "The values with spin–orbit coupling rest on a further run, with no atom moved and the spins started along c. All the others leave it out. With Pa to Cm we haven't tested the coupling's effect on the formation energy against measurement, and it can differ much between functionals and between programs.", "The hull is built from a list of measured and predicted phases of these elements, in the same method. Most of those were relaxed by a learned potential and then loosely by DFT, which in a few left the potential's cell as it was.", "In our tests the cohesive energies of Th to Cm missed by up to 1 eV per atom.", "The density takes Cm's mass number as 247.", "Nearly all the compounds of Cm from which the hull is built are copies of like elements' compounds, so a missing competing phase is likelier than usual.", "Curium has no stable isotope, so this crystal is radioactive."], "caution": "Some of these results are doubtful; see the notes after them.", "values": {"formation_energy_eV_per_atom": -1.5, "energy_above_hull_meV_per_atom": 0, "cohesive_energy_eV_per_atom": 4.71, "band_gap_eV": 0.0, "states_at_fermi_level_per_eV_per_atom": 0.015, "unenhanced_sommerfeld_coefficient_mJ_per_K2_per_mol_of_atoms": 0.04, "density_g_per_cm3": 9.55, "volume_Å3_per_atom": 25.95, "magnetic_order": "antiferromagnetic", "kind_of_order_is_decided_in_this_method": true, "net_moment_μB_per_formula_unit": 0.0, "formation_energy_with_spin_orbit_eV_per_atom": -1.476, "band_gap_with_spin_orbit_eV": 0.0, "states_at_fermi_level_with_spin_orbit_per_eV_per_atom": 0.014, "dimensions_of_bonding": 3, "is_polar": false, "nearest_neighbours_Å": {"Sb–Sb": 2.95, "Cm–Se": 2.96}, "neighbours": {"Cm": "5 Se (1 at 2.96 and 4 at 3.03 Å) and 4 Sb at 3.37 Å", "Sb": "4 Sb at 2.95 Å and 4 Cm at 3.37 Å", "Se": "5 Cm (1 at 2.96 and 4 at 3.03 Å) [SeCm₅ square pyramid]"}, "lowest_mixture_of_other_formulas": [{"formula": "Cm2Se3", "space_group": "Pnma", "share_of_atoms": 0.556, "formation_energy_eV_per_atom": -2.073, "structure_is_by_analogy": true}, {"formula": "Cm2Sb5", "space_group": "P2_1/m", "share_of_atoms": 0.389, "formation_energy_eV_per_atom": -0.707, "structure_is_by_analogy": true}, {"formula": "Sb", "share_of_atoms": 0.056}], "energy_above_that_mixture_meV_per_atom": -74}, "structure": {"origin_choice": 2, "cell": {"a": 4.168, "c": 8.96}, "sites": [["Cm", "2c", 0.25, 0.25, 0.2961], ["Sb", "2a", 0.75, 0.25, 0], ["Se", "2c", 0.25, 0.25, 0.6266]], "relaxed_in": "r²SCAN+rVV10", "before_relaxation": {"source": "a guess, made by putting other elements into another crystal's structure, with its cell estimated from like compounds, by learned potentials and a fit to DFT's volumes", "space_group": "P4/nmm", "origin_choice": 2, "cell": {"a": 4.206, "c": 8.877}, "sites": [["Cm", "2c", 0.25, 0.25, 0.2962], ["Sb", "2a", 0.75, 0.25, 0], ["Se", "2c", 0.25, 0.25, 0.6324]]}}, "notes_on_the_results": {"notes": ["The states at the Fermi level are averaged over about 0.1 eV. The mesh of k-points doesn't resolve so few, so they and the Sommerfeld coefficient are only rough.", "Through its 5 Se, Cm shares edges with 8 Cm, and corners with 4 Cm (Cm–Se–Cm 154°). That count leaves out Sb.", "The formation energy is relative to antiferromagnetic distorted double hcp Cm, rhombohedral Sb and trigonal Se.", "No other structure of this formula was found to lie lower.", "The relaxed crystal is itself among the listed phases, one built by analogy with a form of USbSe.", "It has no gap, as the valence and conduction bands overlap, by at least 0.23 eV.", "With spin–orbit coupling it has no gap, as the valence and conduction bands overlap by at least 0.20 eV. Without it there is none, as they overlap by at least 0.23 eV. The two overlaps come from different k-points, so a change in them needn't all be the coupling's.", "r²SCAN+rVV10 can choose the wrong magnetic order in a metal."]}, "run_times": {"relaxation_and_ground_state": ["r²SCAN+rVV10 single point, 11 runs (spin-polarised): from 30 s (6 atoms, 72 k-points, light settings) to 2.1 min (6 atoms, 576 k-points) on 4 vCPUs (Intel Xeon), summing to 11 min.", "r²SCAN+rVV10 single point, 2 runs (12 atoms, spin-polarised): 13 s (54 k-points, light settings) and 51 s (192 k-points) on 16 vCPUs (Intel Xeon).", "r²SCAN+rVV10 relaxation, 2 runs (6 atoms, spin-polarised): 44 s (128 k-points, 5 steps) and 63 s (576 k-points, 4 steps) on 16 vCPUs (Intel Xeon).", "r²SCAN+rVV10 single point with band energies, 4 runs (12 atoms, 192 k-points, spin-polarised): from 51 s (bands at 14 k-points) to 2.0 min (bands at 154 k-points) on 16 vCPUs (Intel Xeon), summing to 5.3 min.", "r²SCAN+rVV10 single point with density of states (12 atoms, 72 k-points, 576-point k-mesh for the density of states, spin-polarised): 73 s on 16 vCPUs (Intel Xeon).", "r²SCAN+rVV10+SOC single point with density of states (12 atoms, 72 k-points, 576-point k-mesh for the density of states): 17 min on 16 vCPUs (Intel Xeon).", "r²SCAN+rVV10+SOC single point with band energies (12 atoms, 72 k-points, bands at 14 k-points): 8.2 min on 16 vCPUs (Intel Xeon).", "Together these used 9.8 vCPU-hours."]}}